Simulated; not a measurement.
{"formula": "Ag6GeO4(SO4)", "space_group": "I4_1/amd", "property": "core-level shift in X-ray photoemission", "of": {"line": "O 1s", "reference": "IrO₂, in space group 136"}, "method": {"name": "r²SCAN without spin–orbit coupling, with a core electron lifted to the Fermi level on one atom in a supercell of 128 atoms, and the valence electrons relaxed (ΔSCF). Our own script subtracts the reference crystal's result", "program": "VASP 6.6.1", "known_error": "In our tests on 43 lines of metals it missed the measured shifts by 0.3 eV on average, and Pd's and Pt's in intermetallics were about 0.6 too high."}, "notes": ["The sites of O are numbered as the structure lists them, and a value without a site is the mean over its atoms.", "A positive shift is a higher binding energy than the reference's. The initial-state part is from the level's depth in the ground state, and the screening part is positive where the hole is screened less well than in the reference. Satellites, vibrations and surfaces are left out.", "The level's depth is from the crystal's own cell, and the screening part from two runs of the supercell with the same settings, with the hole and without. There the hole's atom is a species of its own, and the others may have softer PAW files.", "The reference was calculated at its measured structure.", "The remaining notes are on the crystal's structure and ground state.", "r²SCAN puts Cu's and Ag's filled d levels too high, so such a compound's gap is typically 0.8 to 1.5 eV too narrow, and can close."], "values": {"binding_energy_from_the_fermi_level_eV": 530.09, "binding_energy_shift_eV": 0.09, "initial_state_part_eV": -1.22, "screening_part_eV": 1.31, "binding_energy_from_the_fermi_level_by_site_eV": {"O1": 529.59, "O2": 530.59}, "binding_energy_shift_by_site_eV": {"O1": -0.41, "O2": 0.59}, "initial_state_part_by_site_eV": {"O1": -1.13, "O2": -1.31}, "screening_part_by_site_eV": {"O1": 0.72, "O2": 1.9}, "counted_from": "the Fermi level", "reference_counted_from": "the Fermi level"}, "structure": {"origin_choice": 2, "cell": {"a": 6.981, "c": 18.296}, "sites": [["Ag", "8e", 0, 0.25, 0.1076], ["Ag", "16f", 0.2096, 0, 0], ["Ge", "4a", 0, 0.75, 0.125], ["S", "4b", 0, 0.25, 0.375], ["O", "16h", 0, 0.0413, 0.8209], ["O", "16h", 0, 0.0758, 0.4217]], "relaxed_in": "r²SCAN", "starting_structure": "a measured one from the Crystallography Open Database"}, "ground_state": {"method": "r²SCAN", "program": "our DFT code", "energy_above_hull_meV_per_atom": 0, "magnetic_order": "none"}, "notes_on_the_results": {"notes": ["The supercell has few carriers with which to screen the hole at O2, and its Fermi level rises by 0.2 eV, so the energy may be too high by up to that much."]}, "run_times": {"this_property": ["VASP, r²SCAN ground state with its core levels, 2 runs: 61 s (6 atoms, 1,408 k-points) and 7.2 min (32 atoms, 200 k-points) on 16 vCPUs (AMD EPYC).", "VASP, r²SCAN ΔSCF core-level binding energy from a ground state and a core-hole run, 3 runs: from 15 min (48 atoms, 75 k-points) to 41 min (128 atoms, 18 k-points) on 16 vCPUs, summing to 84 min.", "Together these used 24 vCPU-hours.", "Its runs, timed or not, include those on its reference."]}}